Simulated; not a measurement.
{"formula": "C4H16As2N2O8", "space_group": "P2_1/c", "property": "orbital make-up of the electronic states", "method": {"name": "r²SCAN+rVV10, with Löwdin's projections of the states", "program": "our DFT code", "known_error": "In our tests on 61 crystals, our DFT code and VASP agreed within 0.05 eV on a centre and 1 point on a share nine times in ten, but another choice of orbitals often changes a share by 10 to 60% of itself, and typically moves a centre by 0.1 eV, or by 0.3 for an early metal's d and 0.7 for a metal's p."}, "notes": ["Our DFT code projects the states on free atoms' orbitals, made orthogonal by Löwdin's method, and our own script averages over energy, so counts and shares are approximate.", "A shell's centre is the mean energy of the middle 80% of its filled states, over all its element's atoms, and its marks are the means around their 10% and 90% points. Its count includes its share of the bonds, so a formally empty shell has one too.", "What a shell has below the lowest energy that is counted, as in the 2s bands of N, O and F, is left out, so its count can be short.", "Energies are from the valence-band top, and states are counted down to −12 eV, or −17 for As 4s. A shell may have gaps between its marks, so its centre is a mean and needn't be a level. Weight in a distant band can pull a mark far out, and the centre too.", "The shares of the highest filled and the lowest empty state are means over any states that are degenerate with them. Those within 0.3 eV can differ, since a flatter band nearby can outweigh that state.", "The rest of the states lies in shells that aren't named, such as most elements' outer s, or in no orbital, as between the atoms.", "The remaining notes are on the crystal's structure and ground state.", "In a crystal of molecules, the gap in r²SCAN+rVV10 was typically 35 to 45% narrower than by G₀W₀ in our tests."], "structure": {"cell": {"a": 5.545, "b": 8.994, "c": 10.78, "beta": 93.44}, "sites": [["C", "4e", 0.1441, 0.1219, 0.456], ["C", "4e", 0.2188, 0.5389, 0.9449], ["H", "4e", 0.038, 0.1606, 0.3739], ["H", "4e", 0.0761, 0.7488, 0.9347], ["H", "4e", 0.1013, 0.1218, 0.6466], ["H", "4e", 0.2452, 0.0081, 0.0694], ["H", "4e", 0.3021, 0.1934, 0.4699], ["H", "4e", 0.3203, 0.5554, 0.8627], ["H", "4e", 0.327, 0.5751, 0.0272], ["H", "4e", 0.4843, 0.7176, 0.7254], ["As", "4e", 0.4047, 0.5655, 0.3292], ["O", "4e", 0.2633, 0.6088, 0.456], ["O", "4e", 0.2839, 0.0747, 0.1429], ["O", "4e", 0.324, 0.0954, 0.7622], ["O", "4e", 0.355, 0.7014, 0.2179], ["N", "4e", 0.0062, 0.6399, 0.9353]], "relaxed_in": "r²SCAN+rVV10", "starting_structure": "a measured one from the Crystallography Open Database"}, "values": {"filled_shells": {"C 2p": {"electrons_per_atom": 2.9, "centre_eV": -4.5, "lower_mark_eV": -8.1, "upper_mark_eV": -2.3}, "H 1s": {"electrons_per_atom": 0.5, "centre_eV": -5.24, "lower_mark_eV": -9.2, "upper_mark_eV": -2.5}, "As 4s": {"electrons_per_atom": 0.6, "centre_eV": -8.38, "lower_mark_eV": -9.0, "upper_mark_eV": -5.6}, "As 4p": {"electrons_per_atom": 1.2, "centre_eV": -4.29, "lower_mark_eV": -6.6, "upper_mark_eV": -2.0}, "O 2p": {"electrons_per_atom": 5.0, "centre_eV": -2.12, "lower_mark_eV": -6.4, "upper_mark_eV": -0.2}, "N 2p": {"electrons_per_atom": 3.7, "centre_eV": -6.18, "lower_mark_eV": -9.7, "upper_mark_eV": -2.1}}, "shares_within_0.3_eV_of_the_valence_band_top_percent": {"O 2p": 94, "N 2p": 2, "C 2p": 1, "the rest": 1}, "shares_within_0.3_eV_of_the_conduction_band_bottom_percent": {"H 1s": 27, "As 4s": 24, "O 2p": 20, "C 2p": 3, "As 4p": 1, "N 2p": 1, "the rest": 24}, "shares_of_the_highest_filled_state_percent": {"O 2p": 97, "N 2p": 1, "C 2p": 1, "the rest": 1}, "shares_of_the_lowest_empty_state_percent": {"H 1s": 29, "As 4s": 23, "O 2p": 19, "C 2p": 3, "N 2p": 1, "the rest": 25}}, "ground_state": {"method": "r²SCAN+rVV10", "program": "our DFT code", "energy_above_hull_meV_per_atom": 134, "magnetic_order": "none"}, "notes_on_the_results": {"notes": ["The remaining notes are on the crystal's structure and ground state.", "Its volume ends 7% smaller than in the measured structure from which it began. The calculation leaves out thermal and zero-point expansion."]}, "run_times": {"this_property": ["Our DFT code, r²SCAN+rVV10 single point with density of states (64 atoms, 45 k-points, 420-point k-mesh for the density of states): 80 s on 16 vCPUs (AMD EPYC)."]}}